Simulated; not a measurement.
{"series": "The ions of Hf(NMe2)₃₋ₙ(OH)ₙ, in the gas", "what_changes": "the number of NMe2 ligands that OH replaces, n", "about": "These values are gathered from the members' own records, and the series may have further members that aren't given here. A pair of members is compared in the methods that have both. The methods disagree on it if two put it in opposite orders, each by more than any stated margin, and it's otherwise too close to tell if one is within that margin. Signs are counted likewise. A percentage is null where the mean size is within the margin. Agreement between methods doesn't show that they're right.", "quantities": [{"quantity": "the vertical ionisation energy, in eV", "methods_and_checks": ["Single points in PySCF, in a triple-zeta basis with diffuse functions (quadruple zeta for CCSD(T)), on ωB97X-D3(BJ) structures, with a shared spin–orbit shift and, unless the value is vertical, zero-point energy. A member may never have been made. The check that follows covers only the members that are marked as within it. On 24 measured vertical ionisation energies of transition metals' compounds (d⁰ and d¹⁰ halides and oxides, metallocenes and two carbonyls), ωB97M-V is off by a mean of 0.22 eV (2.3%), which passes the limit of 5% that was set beforehand, as do its trends."], "members": [{"member": "Hf(NMe2)3", "ωB97M-V": 5.41, "PBE0-D3(BJ)": 5.42, "r²SCAN-D4": 5.45, "B2GP-PLYP-D3(BJ)": 5.33}, {"member": "Hf(NMe2)2(OH)", "ωB97M-V": 5.77, "PBE0-D3(BJ)": 5.81, "r²SCAN-D4": 5.87, "B2GP-PLYP-D3(BJ)": 5.72}, {"member": "Hf(NMe2)(OH)2", "ωB97M-V": 6.12, "PBE0-D3(BJ)": 6.18, "r²SCAN-D4": 6.24, "B2GP-PLYP-D3(BJ)": 6.1, "CCSD(T)": 6.12}, {"member": "Hf(OH)3", "ωB97M-V": 6.6, "PBE0-D3(BJ)": 6.7, "r²SCAN-D4": 6.76, "B2GP-PLYP-D3(BJ)": 6.62, "CCSD(T)": 6.62}], "agreement": {"margin": 0.05, "all methods": {"on_each_member's_sign": {"agree": 4, "disagree": 0}, "on_each_pair's_order": {"agree": 6, "disagree": 0}}, "PBE0-D3(BJ) against ωB97M-V": {"on_each_member's_sign": {"agree": 4, "disagree": 0}, "on_each_pair's_order": {"agree": 6, "disagree": 0}, "mean_difference": 0.0525, "mean_absolute_difference_as_percent_of_the_mean_size": 0.9, "mean_absolute_difference_in_changes_between_members_as_percent_of_their_mean_size": 7.4}, "r²SCAN-D4 against ωB97M-V": {"on_each_member's_sign": {"agree": 4, "disagree": 0}, "on_each_pair's_order": {"agree": 6, "disagree": 0}, "mean_difference": 0.105, "mean_absolute_difference_as_percent_of_the_mean_size": 1.8, "mean_absolute_difference_in_changes_between_members_as_percent_of_their_mean_size": 9.7}, "B2GP-PLYP-D3(BJ) against ωB97M-V": {"on_each_member's_sign": {"agree": 4, "disagree": 0}, "on_each_pair's_order": {"agree": 6, "disagree": 0}, "mean_difference": -0.0325, "mean_absolute_difference_as_percent_of_the_mean_size": 0.7, "mean_absolute_difference_in_changes_between_members_as_percent_of_their_mean_size": 8.4}, "CCSD(T) against ωB97M-V": {"on_each_member's_sign": {"agree": 2, "disagree": 0}, "on_each_pair's_order": {"agree": 1, "disagree": 0}, "mean_difference": 0.01, "mean_absolute_difference_as_percent_of_the_mean_size": 0.2, "mean_absolute_difference_in_changes_between_members_as_percent_of_their_mean_size": 4.2}}}, {"quantity": "the adiabatic ionisation energy, in eV", "methods_and_checks": ["Single points in PySCF, in a triple-zeta basis with diffuse functions (quadruple zeta for CCSD(T)), on ωB97X-D3(BJ) structures, with a shared spin–orbit shift and, unless the value is vertical, zero-point energy. A member may never have been made. Each ion has the lowest form that any start reached. Other isomers weren't searched for, and may lie lower. The check that follows covers only the members that are marked as within it. On 23 measured adiabatic ionisation energies of transition metals' compounds (small oxides, carbonyls, Cp compounds and three monofluorides), ωB97M-V is off by a mean of 0.22 eV (2.9%), which passes the limit of 5% that was set beforehand, as do its trends."], "members": [{"member": "Hf(NMe2)3", "ωB97M-V": 5.23, "PBE0-D3(BJ)": 5.24, "r²SCAN-D4": 5.25, "B2GP-PLYP-D3(BJ)": 5.17}, {"member": "Hf(NMe2)2(OH)", "ωB97M-V": 5.55, "PBE0-D3(BJ)": 5.57, "r²SCAN-D4": 5.59, "B2GP-PLYP-D3(BJ)": 5.51}, {"member": "Hf(NMe2)(OH)2", "ωB97M-V": 5.93, "PBE0-D3(BJ)": 5.97, "r²SCAN-D4": 6.02, "B2GP-PLYP-D3(BJ)": 5.93, "CCSD(T)": 5.98}, {"member": "Hf(OH)3", "ωB97M-V": 6.38, "PBE0-D3(BJ)": 6.42, "r²SCAN-D4": 6.46, "B2GP-PLYP-D3(BJ)": 6.42, "CCSD(T)": 6.45}], "agreement": {"margin": 0.05, "all methods": {"on_each_member's_sign": {"agree": 4, "disagree": 0}, "on_each_pair's_order": {"agree": 6, "disagree": 0}}, "PBE0-D3(BJ) against ωB97M-V": {"on_each_member's_sign": {"agree": 4, "disagree": 0}, "on_each_pair's_order": {"agree": 6, "disagree": 0}, "mean_difference": 0.0275, "mean_absolute_difference_as_percent_of_the_mean_size": 0.5, "mean_absolute_difference_in_changes_between_members_as_percent_of_their_mean_size": 2.9}, "r²SCAN-D4 against ωB97M-V": {"on_each_member's_sign": {"agree": 4, "disagree": 0}, "on_each_pair's_order": {"agree": 6, "disagree": 0}, "mean_difference": 0.0575, "mean_absolute_difference_as_percent_of_the_mean_size": 1.0, "mean_absolute_difference_in_changes_between_members_as_percent_of_their_mean_size": 6.5}, "B2GP-PLYP-D3(BJ) against ωB97M-V": {"on_each_member's_sign": {"agree": 4, "disagree": 0}, "on_each_pair's_order": {"agree": 6, "disagree": 0}, "mean_difference": -0.015, "mean_absolute_difference_as_percent_of_the_mean_size": 0.6, "mean_absolute_difference_in_changes_between_members_as_percent_of_their_mean_size": 8.9}, "CCSD(T) against ωB97M-V": {"on_each_member's_sign": {"agree": 2, "disagree": 0}, "on_each_pair's_order": {"agree": 1, "disagree": 0}, "mean_difference": 0.06, "mean_absolute_difference_as_percent_of_the_mean_size": 1.0, "mean_absolute_difference_in_changes_between_members_as_percent_of_their_mean_size": 4.4}}}, {"quantity": "the adiabatic electron affinity, in eV", "methods_and_checks": ["Single points in PySCF, in a triple-zeta basis with diffuse functions (quadruple zeta for CCSD(T)), on ωB97X-D3(BJ) structures, with a shared spin–orbit shift and, unless the value is vertical, zero-point energy. A member may never have been made. Each ion has the lowest form that any start reached. Other isomers weren't searched for, and may lie lower. The check that follows covers only the members that are marked as within it. On 36 measured adiabatic electron affinities of transition metals' compounds (mostly oxides and carbonyls, with only two halides), ωB97M-V is off by a mean of 0.20 eV (9.8%), which passes the limit of 12% that was set beforehand, as do its trends."], "members": [{"member": "Hf(NMe2)3", "note": "Hf(NMe2)3⁻ holds its electron so weakly that more diffuse functions might bind it markedly more.", "ωB97M-V": 0.11, "PBE0-D3(BJ)": 0.1, "r²SCAN-D4": 0.08, "B2GP-PLYP-D3(BJ)": 0.21}, {"member": "Hf(NMe2)2(OH)", "ωB97M-V": 0.26, "PBE0-D3(BJ)": 0.22, "r²SCAN-D4": 0.18, "B2GP-PLYP-D3(BJ)": 0.3}, {"member": "Hf(NMe2)(OH)2", "ωB97M-V": 0.34, "PBE0-D3(BJ)": 0.32, "r²SCAN-D4": 0.25, "B2GP-PLYP-D3(BJ)": 0.37, "CCSD(T)": 0.47}, {"member": "Hf(OH)3", "ωB97M-V": 0.44, "PBE0-D3(BJ)": 0.42, "r²SCAN-D4": 0.34, "B2GP-PLYP-D3(BJ)": 0.46, "CCSD(T)": 0.54}], "agreement": {"margin": 0.05, "all methods": {"on_each_member's_sign": {"agree": 4, "disagree": 0}, "on_each_pair's_order": {"agree": 6, "disagree": 0}}, "PBE0-D3(BJ) against ωB97M-V": {"on_each_member's_sign": {"agree": 4, "disagree": 0}, "on_each_pair's_order": {"agree": 6, "disagree": 0}, "mean_difference": -0.0225, "mean_absolute_difference_as_percent_of_the_mean_size": 7.8, "mean_absolute_difference_in_changes_between_members_as_percent_of_their_mean_size": 8.4}, "r²SCAN-D4 against ωB97M-V": {"on_each_member's_sign": {"agree": 4, "disagree": 0}, "on_each_pair's_order": {"agree": 6, "disagree": 0}, "mean_difference": -0.075, "mean_absolute_difference_as_percent_of_the_mean_size": 26.1, "mean_absolute_difference_in_changes_between_members_as_percent_of_their_mean_size": 20.6}, "B2GP-PLYP-D3(BJ) against ωB97M-V": {"on_each_member's_sign": {"agree": 4, "disagree": 0}, "on_each_pair's_order": {"agree": 6, "disagree": 0}, "mean_difference": 0.0475, "mean_absolute_difference_as_percent_of_the_mean_size": 16.5, "mean_absolute_difference_in_changes_between_members_as_percent_of_their_mean_size": 23.4}, "CCSD(T) against ωB97M-V": {"on_each_member's_sign": {"agree": 2, "disagree": 0}, "on_each_pair's_order": {"agree": 1, "disagree": 0}, "mean_difference": 0.115, "mean_absolute_difference_as_percent_of_the_mean_size": 29.5, "mean_absolute_difference_in_changes_between_members_as_percent_of_their_mean_size": 30.0}}}, {"quantity": "the peak of the total cross section for ionisation by electrons, in Å²", "methods_and_checks": ["The binary-encounter-Bethe (BEB) model, on PySCF's Hartree–Fock orbitals with its threshold moved to DFT's ionisation energy, or on G₀W₀'s levels from ωB97X-D3(BJ). Both have core potentials beyond Ne. On 1 measured peak cross section of a transition metal's compound, BEB on Hartree–Fock's levels is off by 0.30 Å² (2.0%), but that is too few to judge."], "members": [{"member": "Hf(NMe2)3", "BEB on Hartree–Fock's levels": 28.1, "BEB on G₀W₀'s levels": 32.3}, {"member": "Hf(NMe2)2(OH)", "BEB on Hartree–Fock's levels": 22.0, "BEB on G₀W₀'s levels": 25.3}, {"member": "Hf(NMe2)(OH)2", "BEB on Hartree–Fock's levels": 16.0, "BEB on G₀W₀'s levels": 18.4}, {"member": "Hf(OH)3", "BEB on Hartree–Fock's levels": 9.74, "BEB on G₀W₀'s levels": 11.4}], "agreement": {"BEB on G₀W₀'s levels against BEB on Hartree–Fock's levels": {"on_each_member's_sign": {"agree": 4, "disagree": 0}, "on_each_pair's_order": {"agree": 6, "disagree": 0}, "mean_difference": 2.89, "mean_absolute_difference_as_percent_of_the_mean_size": 15.2, "mean_absolute_difference_in_changes_between_members_as_percent_of_their_mean_size": 13.9}}}, {"quantity": "the mean static electronic polarisability, in Å³", "methods_and_checks": ["ωB97M-V without its VV10 term, in PySCF, with all electrons in x2c-TZVPPall and diffuse functions. The polarisability is the electronic part alone, from the dipole in small static fields. The check that follows covers only the members that are marked as within it. On 16 measured polarisabilities (of hydrides, halides, three metallocenes and OsO4), ωB97M-V is off by a mean of 0.31 Å³ (3.6%), which passes the limit of 6% that was set beforehand, as do its trends."], "members": [{"member": "Hf(NMe2)3", "ωB97M-V": 24.3}, {"member": "Hf(NMe2)2(OH)", "ωB97M-V": 19.3}, {"member": "Hf(NMe2)(OH)2", "ωB97M-V": 14.5}, {"member": "Hf(OH)3", "ωB97M-V": 9.58}]}]}